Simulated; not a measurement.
{"formula": "Al4SiC4", "space_group": "P6_3mc", "property": "point defect", "of": {"defect": "Al on Si's site"}, "method": {"name": "r²SCAN supercell at one k-point, searched from several starting structures in PBEsol, corrected for its size, and set against HSE06's band edges", "program": "VASP 6.6.1, with our DFT code for the band edges and the permittivity, and pydefect 0.10.1 for the correction", "known_error": "This sort of defect wasn't checked systematically, but donors' levels deeper than 0.1 eV were 0.4 eV from measured ones on average, and anion vacancies' 0.6 eV; formation energies were 0.5 eV off for Schottky and Frenkel pairs, nearly all in halides, and a like calculation of neutral oxygen vacancies was 0.8 eV off."}, "notes": ["Charges from +1 to −1 were calculated, in a supercell of 126 atoms whose images lie 8.7 Å apart. There, at one mean-value k-point, away from Γ, VASP relaxed eight defect structures with PBEsol, and then, with r²SCAN, the best at each charge that the defect held. A relaxation stops, often at its first step in the second functional, once it is predicted to gain under 4 meV more in the first or 8 meV in the second, and that gain is counted. One that runs out of steps may have up to 50 meV left. The size correction (after Kumagai and Oba) uses a static permittivity of 13.6 to 16.2 by axis.", "Aligned by the mean electrostatic potential, HSE06's valence-band top lies 0.50 eV below r²SCAN's, and its conduction-band bottom 0.03 eV below r²SCAN's, whose gap is 1.47 eV with the supercell's settings. Unless it is said below, a deep level stays put while those edges move, so its depth changes by that edge's shift.", "The remaining notes are on the crystal's structure and ground state.", "The gap in r²SCAN is typically 20 to 30% too narrow, by our tests."], "caution": "Some of these results are doubtful; see the notes after them.", "structure": {"cell": {"a": 3.276, "c": 21.689}, "sites": [["Al", "2a", 0, 0, 0], ["Al", "2b", "1/3", "2/3", 0.0849], ["Al", "2b", "1/3", "2/3", 0.3035], ["Al", "2b", "1/3", "2/3", 0.8956], ["Si", "2a", 0, 0, 0.1858], ["C", "2a", 0, 0, 0.1], ["C", "2a", 0, 0, 0.3488], ["C", "2b", "1/3", "2/3", 0.2132], ["C", "2b", "1/3", "2/3", 0.9836]], "relaxed_in": "r²SCAN", "starting_structure": "a measured one from the Crystallography Open Database"}, "values": {"host_band_gap_eV": 1.94, "stable_charges": [0, -1], "transition_levels": [{"charges": "0/-1", "above_valence_band_eV": 0.1, "below_conduction_band_eV": 1.84, "kind": "probably a shallow acceptor"}], "formation_energy_with_fermi_level_at_valence_band_top_eV": {"0": 0.91, "-1": 1.0}, "formation_energy_with_fermi_level_in_mid_gap_eV": 0.04, "growth_for_these_energies": {"favours_the_defect": "most", "chemical_potentials_from_elements_at_0_K_eV": {"Al": -0.39, "Si": -0.6}, "in_equilibrium_with": ["the phases into which the crystal would decompose, in its place", "elemental C", "solid Al₄C₃ from the Materials Project", "solid SiC from the Materials Project"]}, "opposite_growth": {"chemical_potentials_from_elements_at_0_K_eV": {"Al": 0.0, "Si": -0.09}, "in_equilibrium_with": ["the phases into which the crystal would decompose, in its place", "elemental Al", "solid Al₄C₃ from the Materials Project", "solid SiC from the Materials Project"], "adds_to_formation_energy_eV": 0.13}, "unpaired_electrons": {"0": 1, "-1": 0}}, "ground_state": {"method": "r²SCAN", "program": "our DFT code", "energy_above_hull_meV_per_atom": 51, "magnetic_order": "none"}, "notes_on_the_results": {"notes": ["At a charge of 0 the hole has a wide orbital made of the band's own states, so that hole's energy is counted from the valence-band top, and moves with it from r²SCAN to HSE06.", "At a charge of −1, it has 4 C at 1.98 to 2.09 Å, where Si had 4 C at 1.86 to 1.98 Å. At a charge of 0, with one unpaired electron, it has 4 C at 1.99 to 2.09 Å, where Si had 4 C at 1.86 to 1.98 Å.", "These energies put the crystal 51 meV per atom above its competing phases of other formulas, so it is taken as level with them, which narrows the chemical potentials' range or fixes them.", "With the Fermi level at the valence-band top, the formation energy is 1.05 eV at a charge of +1. By these runs that charge is never stable, and in a larger cell the defect may not keep it.", "With the Fermi level less than 0.93 eV below the conduction-band bottom its energy is below zero, so it would form until it had pushed the Fermi level back. No growth is in equilibrium with so unstable a crystal. Its own atoms' chemical potentials are on average 0.05 eV higher than those that are used, and one element's may be many times that, which would shift the formation energies, but not the levels.", "The level (0/−1) is probably shallow, since nearly all of its depth is the correction for the cell's size. Only the nearest neighbours are listed, so longer bonds may be left out.", "The remaining notes are on the crystal's structure and ground state.", "Learned potentials relaxed some other structures of this formula and put them higher, and DFT didn't calculate them, so one may still be lower."]}, "run_times": {"this_property": ["Our DFT code, r²SCAN single point (18 atoms, 98 k-points): 9 s on 4 vCPUs (Intel Xeon).", "Our DFT code, HSE06 single point (18 atoms, 128 k-points): 42 s on 16 vCPUs (AMD EPYC).", "Our DFT code, r²SCAN single point with band energies (18 atoms, 162 k-points, bands at 4 k-points): 12 s on 4 vCPUs (AMD EPYC).", "Our DFT code, r²SCAN DFPT Γ-point phonons, permittivity and Born charges with their ground state (18 atoms, 128 k-points, further k-points of its own for the field's response): 30 s on 16 vCPUs (AMD EPYC).", "pydefect, finite-size charge corrections, 10 runs: 2 to 4 s each on 4 vCPUs (AMD EPYC), summing to 35 s.", "Its runs, timed or not, include those on the perfect crystal, and any on an element, but not those behind its hull of competing phases."]}}